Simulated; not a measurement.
{"property": "binding of a point defect to a dislocation", "host": "AlN", "host_structure": "wurtzite", "dislocation": "threading edge (a-type) dislocation", "burgers_vector": "1/3⟨11-20⟩, 3.11 Å long", "line": "[0001]", "glide_plane": "{1-100}", "form": "4 ring (rings as seen along the line)", "defect": "Ti in place of Al", "series": ["Substitutes for Al, and its vacancy, at the threading edge (a-type) dislocation (4 ring) in AlN, by defect", "Ti in place of Al at the dislocations of AlN, by dislocation"], "definition": "The defect's energy in the perfect crystal less that at its best place found at the core, each over the same cell without it, so that a positive value means attraction. The defect is defined by the atoms added and removed, and may take any shape. The main value has the Fermi level at the middle of each method's own gap, and on each side the charge that HSE06 makes stable there, among those found. The cores' own bands keep their filling.", "cell": "A periodic cell of 680 atoms, 10.0 Å long along the line, has two straight dislocations of opposite sign. Each lies 18 Å from the nearest other, and the cell was strained to cancel its mean stress, except along the line. One dislocation takes the defect.", "method": "Plane-wave PAW DFT in our DFT code, at 0 K, with no vibrations or spin–orbit coupling. Every run has a cutoff of 330 eV (the middle of its fade, and below the program's default for many elements) and Gaussian smearing of 0.01 eV. r²SCAN relaxed the structures, at its own lattice. The values in HSE06 and a dielectric-dependent r²SCAN hybrid (23.6% exact exchange, which is 1/ε∞ in r²SCAN) are single points on those. Each supercell's energy follows our DFT code's search for lower electronic states, magnetic ones included. The reference is a perfect supercell of 672 atoms with the same length along the line. Forces are under 0.02 eV/Å, at the k-point (¼, ¼, ¼). Charged cells have Kumagai and Oba's correction, with r²SCAN's static permittivity (a mean of 8.2), and the two cells are aligned by the potential at the atoms farthest from the cores. A charge counts only where our own test finds its carriers bound to the defect, and not spread through the cell or along a core. A carrier that only a hybrid's own relaxation would trap is missed.", "search": "At the core the learned potential PET-MAD made 63 relaxations, from unlike sites and from random leaps. At each charge of the main search another learned potential relaxed 42 starts. DFT relaxed 15 structures: the lowest of those and some sites picked for their strain or bonding, and at other charges its own lowest. The perfect crystal was searched likewise, with 3 in DFT.", "known_errors": "This kind of calculation missed its small check against measurements. In Si, r²SCAN binds neutral O 44% and neutral B 90% more strongly than measured, and neutral Au 53% more weakly, though measurements average over sites. A weaker check of sites, mostly against images of nitride alloys, passed with 9 of 10: in eight cases in GaN, AlN and diamond (four from one experiment) r²SCAN puts the solute on the observed side of the core, as its size alone would, and in GaN it picks the dislocation that gathers more Al, but not the one that gathers more Mg. Binding energies in other hosts, and the charge levels, are unchecked. In 15 repeats, a cell with 1.8 times the atoms changed r²SCAN's binding by 0.025 eV (3%) on average, and by up to 0.08 eV (20%) for a charged dopant in GaAs. In 5, a longer line changed it by 0.016 eV (1%) on average. In 29 random cases, two searches from different seeds, one twice as wide and neither with exchanges of atoms, gave main values within 0.05 eV in 25. For a vacancy and an interstitial in SiC they differed by 0.6 and 0.7 eV (19 and 66%). In 6 cases the energy at some charge differed by over 0.1 eV, so the other charges and the levels are less sure. On 67 bindings in 14 semiconductors, r²SCAN in VASP differed by 0.024 eV (2%) on average, and at most by 0.18 eV (43%), for Cu in InP. That leaves out five in which VASP ended in another spin state, and those in which it gave no value. In 58 tests of r²SCAN, PBEsol and RPBE on small cells, these settings gave forces within 0.5% of those at 600 eV with the default cores.", "doubts": ["Some of these results are doubtful; see the notes after them."], "charge": {"at_the_core": 0, "in_the_perfect_crystal": 1}, "binding_energy_eV": {"r²SCAN": 1.24, "HSE06": 1.26, "dielectric-dependent r²SCAN hybrid": 1.56}, "agreement": "All find attraction. They span 0.32 eV, or 24% of their mean size.", "by_charge": {"+1": {"r²SCAN at the core": "4 N at 1.92–2.16 Å, 0.0 μB", "r²SCAN in the perfect crystal": "4 N at 1.91–1.93 Å, 0.0 μB", "binding_eV": {"r²SCAN": 1.04, "HSE06": 0.96}}, "0": {"r²SCAN at the core": "5 N at 2.14–2.24 Å, 1.0 μB", "r²SCAN in the perfect crystal": "4 N at 1.96–2.07 Å, 1.0 μB", "binding_eV": {"r²SCAN": 2.02, "HSE06": 2.0}}, "−1": {"r²SCAN at the core": "5 N at 2.09–2.56 Å, 0.0 μB, but not stable while the clean core is neutral, so the core itself may hold these carriers", "r²SCAN in the perfect crystal": "4 N at 2.07–2.22 Å, 2.0 μB"}, "−2": {"r²SCAN at the core": "5 N + 1 Al at 2.09–2.60 Å, 1.0 μB, but not stable while the clean core is neutral, so the core itself may hold these carriers", "r²SCAN in the perfect crystal": "not calculated"}}, "charge_levels": {"about": "Transitions between the charges that count, in eV above the perfect crystal's valence edge, so with no shallow, hydrogen-like ones. HSE06 has only the charges that r²SCAN makes stable in or near its gap, at the core or in the crystal. The core's are given only within the window in which the clean core stays neutral, as judged by the clean array's bands and by opening a bond to trap two carriers, with like trials of one. Here it's narrowed by a deeper trap, which separate runs found by relaxing a guest's charged form without the guest.", "r²SCAN": {"crystal's_gap": 4.91, "in_the_perfect_crystal": {"+1/0": 3.23, "0/−1": 4.37}, "window": [0.56, 3.09], "at_the_core": {"+1/0": 2.25}, "binding_eV_with_the_Fermi_level_at_the_window's_ends": [1.04, 1.88]}, "HSE06": {"crystal's_gap": 5.59, "in_the_perfect_crystal": {"+1/0": 3.54, "0/−1": 4.93}, "window": [0.63, 3.72], "at_the_core": {"+1/0": 2.49}, "binding_eV_with_the_Fermi_level_at_the_window's_ends": [0.96, 2.0]}}, "by_place": {"about": "r²SCAN's binding at each unlike place that it relaxed, with the charge 0 there and in the perfect crystal.", "columns": ["x from the core's middle (Å)", "y", "the clean site's volume (% over the crystal's)", "nearest atoms", "binding (eV)"], "rows": [[0.0, 0.3, 8.5, "5 N at 2.14–2.24 Å", 2.02], [-2.1, 1.4, 12.4, "3 N at 1.83–2.04 Å", 1.74], [0.0, -2.5, -8.9, "4 N at 1.86–1.92 Å", 0.61], [1.6, 3.2, 7.1, "4 N at 1.98–2.10 Å", 0.59], [13.2, -0.7, -1.1, "4 N at 1.96–2.06 Å", -0.06, "between the dislocations"]]}, "structures_in_r²SCAN": {"about": "Of the main states. Atoms are given in Å from the guest, with z along the line, and at the core y normal to {1-100}. The crystal's nearest neighbours are 1.89 Å apart. A Löwdin charge depends on its basis, and suits only a comparison of the two places.", "clean_core": {"period_ang": 4.98, "in_4.98_ang_of_line": {"rings_of_3_4_5_or_7_atoms": {"4": 2}, "atoms_without_their_four_usual_neighbours": {"Al bonded to 5 N": 1, "N bonded to 5 Al": 1}}, "shortest_and_longest_bonds_ang": {"Al–N": [1.82, 2.23]}, "least_and_greatest_bond_angle_deg": [71, 149]}, "at_the_core": {"ang_from_the_core's_middle": 0.3, "side": "level with its middle", "clean_site's_Voronoi_volume_percent_over_the_crystal's": 8.5, "clean_site's_neighbours": {"N": 5}, "electron's_potential_energy_at_the_clean_site_over_the_far_atoms'_eV": -1.18, "nearest_atoms": "5 N at 2.14–2.24 Å", "ang_off_its_site": 0.14, "host_atoms_that_moved_over_0.3_bonds": 0, "Lowdin_charge_e": 1.31, "moment_added_to_the_cell_muB": 1.0, "guest's_Hirshfeld_moment_muB": 0.86, "atoms": ["Ti 0.00 0.00 0.00", "N -1.30 -1.65 -0.45", "N 1.32 -1.66 -0.45", "N 1.87 1.11 -0.37", "N -1.90 1.13 -0.37", "N 0.00 0.01 2.24", "Al 0.01 -2.76 0.19", "N 0.03 -0.04 -2.78", "Al 1.82 1.13 -2.26", "Al -1.25 -1.71 -2.29", "Al 1.27 -1.73 -2.29", "Al -1.87 1.16 -2.25", "Al 1.70 2.90 0.21", "Al -1.72 2.92 0.21"]}, "in_the_perfect_crystal": {"nearest_atoms": "4 N at 1.91–1.93 Å", "ang_off_its_site": 0.03, "host_atoms_that_moved_over_0.3_bonds": 0, "Lowdin_charge_e": 1.33, "moment_added_to_the_cell_muB": 0.0, "charge_correction_eV": 0.07, "atoms": ["Ti 0.00 0.00 0.00", "N -1.58 -0.92 -0.56", "N 0.00 1.83 -0.56", "N 1.59 -0.92 -0.56", "N 0.00 0.00 1.93", "N 0.00 0.00 -3.01", "Al -1.57 -0.91 -2.49", "Al 0.00 1.82 -2.49", "Al 1.57 -0.91 -2.49", "Al -1.58 -0.91 2.54", "Al 0.00 1.83 2.54", "Al 1.58 -0.91 2.54", "Al -1.58 2.72 0.05", "Al -3.15 0.01 0.05", "Al 1.59 2.72 0.05", "Al 3.15 0.01 0.05", "Al -1.56 -2.74 0.05", "Al 1.57 -2.74 0.05"]}}, "notes_on_the_results": {"doubts": ["With the guest replaced by Al again, the dislocation relaxed up to 0.46 eV below the clean cell in r²SCAN. In every method such a fall is taken off the binding of each state whose core has changed in that way, which the main one's hasn't. A state that is only about halfway there is unsure by the whole fall, and a level includes any difference between its two charges' falls."]}, "run_times": ["r²SCAN relaxation of the host alone in the dipole's cell, with a search for lower electronic states, in our DFT code (680 atoms): 462 s on 16 vCPUs (AMD EPYC).", "a search of a defect's sites and shapes, with the learned potential PET-MAD, 2 runs (672 to 680 atoms): 261 to 312 s each on 16 vCPUs (AMD EPYC).", "r²SCAN relaxation of the defect in the dipole's cell, with a search for lower electronic states, in our DFT code, 15 runs (680 atoms): 32 to 178 s each on one H100.", "relaxations with a learned potential, and not DFT, 7 runs (672 to 680 atoms): 7 to 21 s each on one shared H100.", "r²SCAN relaxation of the host after the guest has left, in the dipole's cell, with a search for lower electronic states, in our DFT code, 4 runs (680 atoms): 23 to 28 s each on one H100.", "HSE06 single point of the defect in the dipole's cell, with a search for lower electronic states, in our DFT code, 4 runs (680 atoms): 49 to 100 s each on one H100.", "HSE06 single point of the host alone in the dipole's cell, with a search for lower electronic states, in our DFT code (680 atoms): 38 s on one H200.", "HSE06 single point of the host after the guest has left, in the dipole's cell, with a search for lower electronic states, in our DFT code (680 atoms): 40 s on one H100.", "r²SCAN relaxation of carriers that the clean core traps, in the dipole's cell, with a search for lower electronic states, in our DFT code, 4 runs (680 atoms): 784 to 5,592 s each on 16 vCPUs (AMD EPYC, Intel Xeon).", "r²SCAN relaxation of the host after the guest has left, in the dipole's cell, with a search for lower electronic states, in our DFT code (680 atoms): 2,333 s on 16 vCPUs (Intel Xeon).", "HSE06 single point of carriers that the clean core traps, in the dipole's cell, with a search for lower electronic states, in our DFT code (680 atoms): 1,411 s on 32 vCPUs (Intel Xeon).", "HSE06 single point of the host after the guest has left, in the dipole's cell, with a search for lower electronic states, in our DFT code (680 atoms): 1,830 s on 32 vCPUs (Intel Xeon).", "dielectric-dependent r²SCAN hybrid single point of the defect in the dipole's cell, with a search for lower electronic states, in our DFT code (680 atoms): 130 s on one H100.", "dielectric-dependent r²SCAN hybrid single point of the host alone in the dipole's cell, with a search for lower electronic states, in our DFT code (680 atoms): 60 s on one H200.", "r²SCAN relaxation of the host alone in the perfect supercell, with a search for lower electronic states, in our DFT code (672 atoms): 371 s on 16 vCPUs (AMD EPYC).", "r²SCAN relaxation of the defect in the perfect supercell, with a search for lower electronic states, in our DFT code, 3 runs (672 atoms): 30 to 48 s each on one H100.", "HSE06 single point of the defect in the perfect supercell, with a search for lower electronic states, in our DFT code, 3 runs (672 atoms): 61 to 91 s each on one H100.", "HSE06 single point of the host alone in the perfect supercell, with a search for lower electronic states, in our DFT code (672 atoms): 45 s on one H200.", "dielectric-dependent r²SCAN hybrid single point of the defect in the perfect supercell, with a search for lower electronic states, in our DFT code (672 atoms): 57 s on one H100.", "dielectric-dependent r²SCAN hybrid single point of the host alone in the perfect supercell, with a search for lower electronic states, in our DFT code (672 atoms): 54 s on one H200."]}